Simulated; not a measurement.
{"material": "amorphous Y₅₄Hf₄₆ oxide", "nominal_atomic_percent": {"Hf": 16.85, "O": 63.37, "Y": 19.78}, "how_its_cells_were_made": "The learned potential PET-MAD-S 1.6 cooled 6 melts of about 101 atoms (starting temperature 4400 to 4500 K) at 96 to 300 K/ps, with its pressure corrected to DFT's, to 45% of their starting temperature, and then to 300 K in a few ps. VASP, in r²SCAN+rVV10 without spin, then relaxed each glass's atoms and volume at 0 K. Springs kept the hot anions from pairing. So fast a quench leaves more disorder than a real glass has, and the composition may really crystallise or unmix.", "cell": "Number 5 of 6. One cell's values scatter about the glass's.", "atoms_in_the_cell": {"Hf": 17, "O": 64, "Y": 20}, "structure": {"method": "A learned potential's quench, last relaxed in r²SCAN+rVV10 by our DFT code.", "cubic_cell_side_angstrom": 11.144, "positions_angstrom": {"Hf": [[7.52, 1.22, 5.59], [6.59, 10.53, 10.28], [9.43, 2.11, 3.07], [10.22, 5.5, 9.17], [0.27, 1.36, 5.44], [5.65, 4.01, 7.23], [2.66, 7.88, 3.27], [4.45, 2.53, 10.47], [2.11, 3.79, 7.64], [6.56, 9.91, 7.2], [6.4, 1.89, 1.89], [3.52, 9.26, 9.26], [8.21, 8.45, 4.77], [0.8, 8.47, 10.9], [1.99, 9.89, 6.06], [1.43, 4.83, 3.55], [1.49, 1.02, 9.89]], "O": [[6.15, 2.72, 5.59], [8.14, 6.49, 1.1], [1.73, 8.65, 1.67], [2.53, 7.61, 10.09], [9.2, 8.54, 6.61], [5.45, 5.56, 5.99], [10.38, 8.91, 0.98], [8.45, 6.5, 9.4], [4.67, 9.45, 10.85], [1.2, 8.91, 4.37], [8.24, 6.39, 4.89], [8.38, 0.23, 10.16], [5.68, 0.93, 0.17], [5.55, 6.08, 3.04], [7.49, 10.34, 5.22], [5.33, 0.21, 5.89], [7.6, 1.27, 3.5], [9.34, 2.09, 5.59], [2.5, 6.28, 4.64], [9.91, 8.16, 3.76], [5.3, 2.49, 8.68], [10.45, 1.16, 1.58], [3.4, 4.28, 10.81], [7.82, 0.38, 7.4], [3.41, 5.28, 7.74], [1.86, 0.07, 2.55], [6.98, 8.71, 3.26], [4.55, 7.92, 8.24], [3.66, 8.95, 5.1], [0.13, 4.77, 1.99], [2.82, 3.38, 3.06], [5.42, 6.14, 0.24], [8.78, 4.07, 3.63], [5.23, 10.64, 8.6], [10.88, 0.89, 9.13], [1.92, 10.25, 10.55], [9.25, 3.99, 9.99], [2.63, 10.63, 7.97], [7.52, 9.19, 8.82], [2.45, 5.99, 2.09], [0.75, 2.58, 11.01], [8.23, 2.56, 1.34], [11.02, 5.66, 4.56], [6.1, 5.25, 8.8], [3.04, 1.4, 0.27], [5.79, 3.44, 0.5], [6.4, 8.19, 6.14], [10.35, 0.41, 4.03], [7.68, 4.41, 6.77], [0.26, 2.81, 3.8], [2.66, 2.24, 8.82], [4.92, 0.57, 2.85], [0.61, 3.22, 6.44], [0.15, 10.74, 6.49], [0.93, 4.63, 9.05], [3.72, 3.05, 6.43], [10.6, 8.93, 9.46], [4.28, 8.8, 2.52], [5.55, 3.27, 3.06], [2.33, 0.82, 5.45], [10.07, 5.92, 7.23], [7.2, 9.27, 0.49], [11.05, 6.53, 10.72], [1.75, 8.12, 6.94]], "Y": [[4.14, 2.09, 4.4], [1.35, 1.97, 1.95], [9.7, 4.28, 5.75], [7.31, 5.01, 10.75], [9.55, 6.07, 2.79], [6.07, 7.73, 1.58], [11.05, 7.5, 5.84], [6.7, 4.81, 4.35], [3.88, 7.04, 6.3], [7.63, 6.6, 7.32], [3.48, 10.53, 1.29], [9.6, 1.91, 10.78], [8.85, 8.22, 10.76], [5.43, 9.93, 4.13], [11.12, 9.93, 2.73], [4.07, 1.05, 7.42], [4.19, 6.16, 9.62], [1.29, 4.87, 0.13], [9.68, 10.39, 8.17], [4.41, 4.8, 1.81]]}}, "density": {"method": "The volume that VASP's r²SCAN+rVV10 gave after the learned potential's quench.", "known_error": "It was 4% from the measured density (root mean square) in 45 oxide glasses and dense films.", "g_per_cm3": 7.0}, "thermal_conductivity": {"method": "Calculated by the harmonic theory of Allen and Feldman, in r²SCAN+rVV10 without spin, by our plane-wave PAW DFT code. That relaxed the cell's atoms again at its volume, to 0.003 eV/Å, and found its force constants by perturbation theory, at 500 eV and Γ. They were interpolated to 4×4×4 wavevectors, with the long-ranged forces of the Born charges. A mode's diffusivity sums its couplings to the others by the heat flux, and we gave that sum's delta function a Gaussian's standard deviation of 1 meV, which is four spacings of the lower half of the modes. The modes have Bose–Einstein statistics, and the structure is frozen at every temperature. Anharmonicity, the long free paths of sound waves, any electrons' heat and a film's interfaces are left out.", "known_error": "It usually reads low, and it failed its check on films. For about 55 bulk oxide glasses at room temperature, it gave a median 0.8 of the measured value, and 0.65 to 1.1 for eight in ten. About a quarter of those were measured as diffusivities, which we multiplied by our own heat capacities. For 19 oxide and nitride films the median was 0.8 too, but that range was 0.5 to 1.6, and it predicted the changes between one laboratory's films no better than assuming none. In–Zn and In–Ga–Zn oxides read 0.45 to 0.75, and no oxide of Hf or Zr could be checked. Other temperatures are nearly unchecked, and the cold values can be much lower still, as Si₃N₄'s was at 100 K.", "at_300_k_w_per_m_k": 0.818, "along_x_y_and_z_at_300_k_w_per_m_k": [0.846, 0.795, 0.812], "by_temperature_w_per_m_k": {"100 K": 0.422, "150 K": 0.58, "200 K": 0.69, "250 K": 0.766, "300 K": 0.818, "400 K": 0.88, "500 K": 0.913, "600 K": 0.933}}, "dielectric_response": {"method": "Perturbation theory in r²SCAN+rVV10 by our DFT code, on a shifted 2×2×2 mesh, with the ions' part from the harmonic modes at Γ. One soft mode can dominate that part in a cell.", "known_error": "These weren't themselves checked against measurements. In 356 oxide cells both constants were a median 2% above those of a method in VASP, whose static constant erred by about 25% against measured oxides. That one was 1.6 to 1.8 times too high for five of nine films with much La or Zr, and only 0.4 to 0.6 of the four highest measured constants, those of Nb₂O₅, SrTa₂O₆, LaLuO₃ and a bismuth borate.", "electronic_dielectric_constant": 4.0, "static_dielectric_constant": 19.7, "mean_born_charges_e": {"Hf": 4.7, "O": -2.43, "Y": 3.79}}, "notes_on_the_results": {"remarks": ["1 of the 6 melts showed Bragg peaks at first, and ended amorphous only when cooled again, faster."]}, "run_times": ["r²SCAN+rVV10 relaxation, perturbation theory with a field and Allen–Feldman sums in our DFT code (101 atoms): 736 s on 16 vCPUs (AMD EPYC)."]}